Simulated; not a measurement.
{"formula": "YNiSn3", "space_group": "Pbcm", "property": "Bader charges", "method": {"name": "r²SCAN, with Bader's analysis of the density", "program": "our DFT code", "known_error": "In our tests on over 100 crystals, our DFT code's and VASP's mean charges of an element differed by 0.01 e in the median, and by about 0.3 e at most, in perchlorates, where our DFT code's match a calculation with all the electrons."}, "notes": ["Sites are numbered by element in the order of the structure's list, and are given only where an element's atoms differ by 0.05 e or more.", "A Bader charge is not an oxidation state: in a salt it's usually smaller, and in an alloy it also counts how the atoms share the space.", "Our own script averages the atoms' charges, and gives any maximum of the density on a bond between two like atoms of a non-metal or metalloid to those atoms.", "Electrons between the atoms, as in an electride, count as an atom's unless the density has a maximum there.", "The values leave out spin–orbit coupling."], "caution": "The crystal's structure or ground state is in some doubt; see the notes after the results.", "values": {"mean_charges_e": {"Y": 1.57, "Ni": -0.53, "Sn": -0.35}, "charges_of_unlike_sites_e": {"Sn1": -0.63, "Sn2": -0.55, "Sn3": 0.13}, "mean_basin_volumes_Å3": {"Y": 16.7, "Ni": 15.0, "Sn": 27.0}}, "structure": {"cell": {"a": 12.462, "b": 6.067, "c": 5.969}, "sites": [["Y", "4d", 0.1998, 0.0108, 0.25], ["Ni", "4c", 0.3938, 0.25, 0], ["Sn", "4c", 0.9989, 0.25, 0], ["Sn", "4d", 0.2827, 0.517, 0.25], ["Sn", "4d", 0.4487, 0.9105, 0.25]], "relaxed_in": "r²SCAN", "starting_structure": "a calculated one from the Alexandria database"}, "ground_state": {"method": "r²SCAN", "program": "our DFT code", "energy_above_hull_meV_per_atom": 55, "magnetic_order": "none"}, "notes_on_the_results": {"notes": ["The remaining notes are on the crystal's structure and ground state.", "Another structure of this formula, one built by analogy with a form of YNiGe₃, in space group Cmmm, lies 41 meV per atom below the crystal."]}, "run_times": {"this_property": ["Our DFT code, r²SCAN single point with Bader charges (20 atoms, 196 k-points): 46 s on 16 vCPUs (Intel Xeon)."]}}